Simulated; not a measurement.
{"material": "amorphous Ba₀.₇Si₀.₃O₀.₉₅N₀.₂₄ on GaN", "family": "amorphous insulators on GaN and silicon carbide", "design": {"channel": "GaN", "host": "Ba", "guest": "Si", "share": 0.3, "nitrogen": 0.2}, "what": "one periodic stack of amorphous Ba₀.₇Si₀.₃O₀.₉₅N₀.₂₄ and GaN(0001), with two interfaces", "formula": "Ba35Ga120H18N134O53Si15", "method": "Quenched from the melt with the learned potential PET-MAD, and partly relaxed in r²SCAN with the channel's inner planes held. The barriers use this stack's line-up, HSE06 edges for the channel, and dielectric-dependent PBE0 edges for the vibrating glass. The channel is two mirrored halves, whose backs are capped with hydrogen and face each other across a gap.", "check_against_measurements": {"summary": "Barriers for holes were compared with 18 photoemission values from three groups, mostly of simple oxides on GaN. A change of insulator within one group's values was 0.63 eV off, against 1.03 eV for predicting no change, but among the metal oxides alone it was hardly better than predicting no change. Barriers for electrons failed the same check (1.6 eV off, no better than no change), and oxynitrides, the interface's own dipole and the other properties are unchecked.", "properties": {"barrier for holes": {"bar": "missed, with an error in a change of 0.63 eV, where 0.5 was allowed and predicting no change gives 1.03", "least_change_taken_as_resolved": "0.65 eV"}}, "failed": {"barrier for electrons": "an error in a change of 1.63 eV, against a bar of 0.50 and 1.60 for predicting no change"}}, "known_limit": "Against 12 measured cases on GaN and SiC, ten of this method's conduction edges were within about 0.8 eV, as often high as low. MgO's was about 3 eV too low, and that of an oxide of Al and Ti 1.5 eV too high. So a change in the barrier for electrons between insulators was no better than predicting none.", "caveats": ["By our own rule, a cell is partly crystallised if its cations' strongest Bragg peak is over half a perfect crystal's. Glassy ones have 0.15 to 0.4 of it, and some lie between.", "The hybrid's gaps of these glasses can miss those of real films by about 2 eV either way. Silica's is 9.9 eV against a measured 8.9 (Afanas'ev and Stesmans, 2000), and MgO's barriers on GaN are 2.3 eV for holes and 0.1 for electrons, against a measured 1.2 and 2.8 (Supardan and colleagues, 2019)."], "quench_ps": 13.8, "partly_crystallised": false, "strongest_bragg_peak_of_the_cations": 0.187, "barriers_ev": {"electrons": 1.27, "holes": -0.51}, "r2scan_gap_at_one_k_point_ev": 0.511, "largest_force_left_ev_angstrom": 0.235, "structure_from_learned_potential": {"lattice_angstrom": [[9.567, 5.524, 0.0], [-9.567, 5.524, 0.0], [0.0, 0.0, 52.642]], "sites_fractional": [["Ga", 0.0004, 0.5023, 0.533], ["Ga", 0.1666, 0.8345, 0.5337], ["Ga", 0.0096, 0.0032, 0.5358], ["Ga", 0.1674, 0.3386, 0.5324], ["Ga", 0.3377, 0.6715, 0.5327], ["Ga", 0.3286, 0.1664, 0.5239], ["Ga", 0.4984, 0.4987, 0.5304], ["Ga", 0.6725, 0.8308, 0.5359], ["Ga", 0.5008, 0.0078, 0.5346], ["Ga", 0.67, 0.3388, 0.5345], ["Ga", 0.8367, 0.6698, 0.5301], ["Ga", 0.8292, 0.1627, 0.5375], ["N", 0.1698, 0.6688, 0.5211], ["N", 0.3311, 0.9989, 0.5206], ["N", 0.1654, 0.1734, 0.5195], ["N", 0.3333, 0.5034, 0.5197], ["N", 0.5059, 0.8399, 0.5226], ["N", 0.5003, 0.3323, 0.5199], ["N", 0.6662, 0.665, 0.5205], ["N", 0.8381, 0.0009, 0.5233], ["N", 0.6693, 0.1706, 0.5222], ["N", 0.8345, 0.5005, 0.5201], ["N", 0.0047, 0.8387, 0.5202], ["N", 0.996, 0.3315, 0.5227], ["Ga", 0.1669, 0.6666, 0.4838], ["Ga", 0.3332, 0.9967, 0.4828], ["Ga", 0.1632, 0.167, 0.4824], ["Ga", 0.3327, 0.5004, 0.483], ["Ga", 0.5018, 0.8345, 0.4846], ["Ga", 0.503, 0.3353, 0.4824], ["Ga", 0.6671, 0.6679, 0.4834], ["Ga", 0.8339, 0.0004, 0.4854], ["Ga", 0.668, 0.1673, 0.4848], ["Ga", 0.8335, 0.4995, 0.4834], ["Ga", 0.0014, 0.8352, 0.4836], ["Ga", 0.9979, 0.3322, 0.4845], ["N", 0.0, 0.5, 0.4715], ["N", 0.1667, 0.8333, 0.4715], ["N", 0.0, 0.0, 0.4715], ["N", 0.1667, 0.3333, 0.4715], ["N", 0.3333, 0.6667, 0.4715], ["N", 0.3333, 0.1667, 0.4715], ["N", 0.5, 0.5, 0.4715], ["N", 0.6667, 0.8333, 0.4715], ["N", 0.5, 0.0, 0.4715], ["N", 0.6667, 0.3333, 0.4715], ["N", 0.8333, 0.6667, 0.4715], ["N", 0.8333, 0.1667, 0.4715], ["Ga", 0.0, 0.5, 0.4343], ["Ga", 0.1667, 0.8333, 0.4343], ["Ga", 0.0, 0.0, 0.4343], ["Ga", 0.1667, 0.3333, 0.4343], ["Ga", 0.3333, 0.6667, 0.4343], ["Ga", 0.3333, 0.1667, 0.4343], ["Ga", 0.5, 0.5, 0.4343], ["Ga", 0.6667, 0.8333, 0.4343], ["Ga", 0.5, 0.0, 0.4343], ["Ga", 0.6667, 0.3333, 0.4343], ["Ga", 0.8333, 0.6667, 0.4343], ["Ga", 0.8333, 0.1667, 0.4343], ["N", 0.1667, 0.6667, 0.4222], ["N", 0.3333, 1.0, 0.4222], ["N", 0.1667, 0.1667, 0.4222], ["N", 0.3333, 0.5, 0.4222], ["N", 0.5, 0.8333, 0.4222], ["N", 0.5, 0.3333, 0.4222], ["N", 0.6667, 0.6667, 0.4222], ["N", 0.8333, 1.0, 0.4222], ["N", 0.6667, 0.1667, 0.4222], ["N", 0.8333, 0.5, 0.4222], ["N", 0.0, 0.8333, 0.4222], ["N", 1.0, 0.3333, 0.4222], ["Ga", 0.1667, 0.6667, 0.385], ["Ga", 0.3333, 1.0, 0.385], ["Ga", 0.1667, 0.1667, 0.385], ["Ga", 0.3333, 0.5, 0.385], ["Ga", 0.5, 0.8333, 0.385], ["Ga", 0.5, 0.3333, 0.385], ["Ga", 0.6667, 0.6667, 0.385], ["Ga", 0.8333, 1.0, 0.385], ["Ga", 0.6667, 0.1667, 0.385], ["Ga", 0.8333, 0.5, 0.385], ["Ga", 0.0, 0.8333, 0.385], ["Ga", 1.0, 0.3333, 0.385], ["N", 0.0, 0.5, 0.3728], ["N", 0.1667, 0.8333, 0.3728], ["N", 0.0, 0.0, 0.3728], ["N", 0.1667, 0.3333, 0.3728], ["N", 0.3333, 0.6667, 0.3728], ["N", 0.3333, 0.1667, 0.3728], ["N", 0.5, 0.5, 0.3728], ["N", 0.6667, 0.8333, 0.3728], ["N", 0.5, 0.0, 0.3728], ["N", 0.6667, 0.3333, 0.3728], ["N", 0.8333, 0.6667, 0.3728], ["N", 0.8333, 0.1667, 0.3728], ["Ga", 0.0, 0.5, 0.3356], ["Ga", 0.1667, 0.8333, 0.3356], ["Ga", 0.0, 0.0, 0.3356], ["Ga", 0.1667, 0.3333, 0.3356], ["Ga", 0.3333, 0.6667, 0.3356], ["Ga", 0.3333, 0.1667, 0.3356], ["Ga", 0.5, 0.5, 0.3356], ["Ga", 0.6667, 0.8333, 0.3356], ["Ga", 0.5, 0.0, 0.3356], ["Ga", 0.6667, 0.3333, 0.3356], ["Ga", 0.8333, 0.6667, 0.3356], ["Ga", 0.8333, 0.1667, 0.3356], ["N", 0.1667, 0.6667, 0.3235], ["N", 0.3333, 1.0, 0.3235], ["N", 0.1667, 0.1667, 0.3235], ["N", 0.3333, 0.5, 0.3235], ["N", 0.5, 0.8333, 0.3235], ["N", 0.5, 0.3333, 0.3235], ["N", 0.6667, 0.6667, 0.3235], ["N", 0.8333, 1.0, 0.3235], ["N", 0.6667, 0.1667, 0.3235], ["N", 0.8333, 0.5, 0.3235], ["N", 0.0, 0.8333, 0.3235], ["N", 1.0, 0.3333, 0.3235], ["H", 0.3333, 1.0, 0.3041], ["H", 0.1667, 0.1667, 0.3041], ["H", 0.3333, 0.5, 0.3041], ["H", 0.5, 0.8333, 0.3041], ["H", 0.6667, 0.6667, 0.3041], ["H", 0.6667, 0.1667, 0.3041], ["H", 0.8333, 0.5, 0.3041], ["H", 0.0, 0.8333, 0.3041], ["H", 1.0, 0.3333, 0.3041], ["Ga", 0.0133, 0.4983, 0.9979], ["Ga", 0.1675, 0.8352, 0.9963], ["Ga", 0.9914, 0.9959, 0.9972], ["Ga", 0.165, 0.33, 0.0097], ["Ga", 0.3296, 0.6665, 0.01], ["Ga", 0.3325, 0.1663, 0.0008], ["Ga", 0.5027, 0.4985, 0.0001], ["Ga", 0.6627, 0.8211, 0.0006], ["Ga", 0.5003, 0.9952, 0.9969], ["Ga", 0.6613, 0.3286, 0.9998], ["Ga", 0.8312, 0.6591, 0.9975], ["Ga", 0.8307, 0.1697, 0.9997], ["N", 0.1646, 0.6706, 0.013], ["N", 0.3345, 0.9989, 0.0107], ["N", 0.1618, 0.1602, 0.0124], ["N", 0.3342, 0.499, 0.013], ["N", 0.5006, 0.8309, 0.0128], ["N", 0.4977, 0.3321, 0.0134], ["N", 0.6668, 0.6603, 0.0135], ["N", 0.8263, 0.9969, 0.0111], ["N", 0.6608, 0.162, 0.0118], ["N", 0.8388, 0.4931, 0.0102], ["N", 0.9988, 0.8321, 0.0102], ["N", 0.9993, 0.3311, 0.014], ["Ga", 0.1622, 0.6675, 0.0502], ["Ga", 0.3337, 0.9987, 0.0482], ["Ga", 0.1657, 0.1617, 0.0502], ["Ga", 0.3363, 0.4999, 0.0515], ["Ga", 0.5042, 0.8375, 0.0502], ["Ga", 0.5004, 0.3331, 0.0497], ["Ga", 0.6679, 0.6662, 0.0496], ["Ga", 0.8333, 0.0, 0.0485], ["Ga", 0.6653, 0.1661, 0.0487], ["Ga", 0.8336, 0.4994, 0.048], ["Ga", 0.9995, 0.8327, 0.0477], ["Ga", 0.9965, 0.3333, 0.0507], ["N", 0.0, 0.5, 0.0615], ["N", 0.1667, 0.8333, 0.0615], ["N", 0.0, 0.0, 0.0615], ["N", 0.1667, 0.3333, 0.0615], ["N", 0.3333, 0.6667, 0.0615], ["N", 0.3333, 0.1667, 0.0615], ["N", 0.5, 0.5, 0.0615], ["N", 0.6667, 0.8333, 0.0615], ["N", 0.5, 0.0, 0.0615], ["N", 0.6667, 0.3333, 0.0615], ["N", 0.8333, 0.6667, 0.0615], ["N", 0.8333, 0.1667, 0.0615], ["Ga", 0.0, 0.5, 0.0987], ["Ga", 0.1667, 0.8333, 0.0987], ["Ga", 0.0, 0.0, 0.0987], ["Ga", 0.1667, 0.3333, 0.0987], ["Ga", 0.3333, 0.6667, 0.0987], ["Ga", 0.3333, 0.1667, 0.0987], ["Ga", 0.5, 0.5, 0.0987], ["Ga", 0.6667, 0.8333, 0.0987], ["Ga", 0.5, 0.0, 0.0987], ["Ga", 0.6667, 0.3333, 0.0987], ["Ga", 0.8333, 0.6667, 0.0987], ["Ga", 0.8333, 0.1667, 0.0987], ["N", 0.1667, 0.6667, 0.1108], ["N", 0.3333, 1.0, 0.1108], ["N", 0.1667, 0.1667, 0.1108], ["N", 0.3333, 0.5, 0.1108], ["N", 0.5, 0.8333, 0.1108], ["N", 0.5, 0.3333, 0.1108], ["N", 0.6667, 0.6667, 0.1108], ["N", 0.8333, 1.0, 0.1108], ["N", 0.6667, 0.1667, 0.1108], ["N", 0.8333, 0.5, 0.1108], ["N", 0.0, 0.8333, 0.1108], ["N", 1.0, 0.3333, 0.1108], ["Ga", 0.1667, 0.6667, 0.148], ["Ga", 0.3333, 1.0, 0.148], ["Ga", 0.1667, 0.1667, 0.148], ["Ga", 0.3333, 0.5, 0.148], ["Ga", 0.5, 0.8333, 0.148], ["Ga", 0.5, 0.3333, 0.148], ["Ga", 0.6667, 0.6667, 0.148], ["Ga", 0.8333, 1.0, 0.148], ["Ga", 0.6667, 0.1667, 0.148], ["Ga", 0.8333, 0.5, 0.148], ["Ga", 0.0, 0.8333, 0.148], ["Ga", 1.0, 0.3333, 0.148], ["N", 0.0, 0.5, 0.1602], ["N", 0.1667, 0.8333, 0.1602], ["N", 0.0, 0.0, 0.1602], ["N", 0.1667, 0.3333, 0.1602], ["N", 0.3333, 0.6667, 0.1602], ["N", 0.3333, 0.1667, 0.1602], ["N", 0.5, 0.5, 0.1602], ["N", 0.6667, 0.8333, 0.1602], ["N", 0.5, 0.0, 0.1602], ["N", 0.6667, 0.3333, 0.1602], ["N", 0.8333, 0.6667, 0.1602], ["N", 0.8333, 0.1667, 0.1602], ["Ga", 0.0, 0.5, 0.1973], ["Ga", 0.1667, 0.8333, 0.1973], ["Ga", 0.0, 0.0, 0.1973], ["Ga", 0.1667, 0.3333, 0.1973], ["Ga", 0.3333, 0.6667, 0.1973], ["Ga", 0.3333, 0.1667, 0.1973], ["Ga", 0.5, 0.5, 0.1973], ["Ga", 0.6667, 0.8333, 0.1973], ["Ga", 0.5, 0.0, 0.1973], ["Ga", 0.6667, 0.3333, 0.1973], ["Ga", 0.8333, 0.6667, 0.1973], ["Ga", 0.8333, 0.1667, 0.1973], ["N", 0.1667, 0.6667, 0.2095], ["N", 0.3333, 1.0, 0.2095], ["N", 0.1667, 0.1667, 0.2095], ["N", 0.3333, 0.5, 0.2095], ["N", 0.5, 0.8333, 0.2095], ["N", 0.5, 0.3333, 0.2095], ["N", 0.6667, 0.6667, 0.2095], ["N", 0.8333, 1.0, 0.2095], ["N", 0.6667, 0.1667, 0.2095], ["N", 0.8333, 0.5, 0.2095], ["N", 0.0, 0.8333, 0.2095], ["N", 1.0, 0.3333, 0.2095], ["H", 0.3333, 1.0, 0.2289], ["H", 0.1667, 0.1667, 0.2289], ["H", 0.3333, 0.5, 0.2289], ["H", 0.5, 0.8333, 0.2289], ["H", 0.6667, 0.6667, 0.2289], ["H", 0.6667, 0.1667, 0.2289], ["H", 0.8333, 0.5, 0.2289], ["H", 0.0, 0.8333, 0.2289], ["H", 1.0, 0.3333, 0.2289], ["Ba", 0.3724, 0.0321, 0.9324], ["Ba", 0.1832, 0.463, 0.7404], ["O", 0.9821, 0.0194, 0.963], ["Ba", 0.0562, 0.856, 0.6433], ["N", 0.4463, 0.3426, 0.6902], ["N", 0.5344, 0.5842, 0.8176], ["O", 0.3848, 0.4091, 0.737], ["N", 0.2758, 0.1458, 0.8578], ["Si", 0.8765, 0.4385, 0.7299], ["Si", 0.4851, 0.8763, 0.7614], ["O", 0.8768, 0.9962, 0.704], ["O", 0.6369, 0.0798, 0.6793], ["O", 0.8928, 0.6522, 0.6686], ["O", 0.4614, 0.4724, 0.5654], ["O", 0.7767, 0.9009, 0.8934], ["Si", 0.3412, 0.5014, 0.5772], ["Ba", 0.9851, 0.8349, 0.9352], ["O", 0.8187, 0.1547, 0.573], ["O", 0.9515, 0.8518, 0.8349], ["N", 0.3691, 0.7002, 0.7595], ["Ba", 0.477, 0.0756, 0.8229], ["O", 0.3982, 0.2914, 0.8148], ["O", 0.2094, 0.4751, 0.9077], ["Si", 0.4814, 0.3335, 0.9543], ["Ba", 0.1019, 0.2839, 0.9478], ["O", 0.611, 0.4378, 0.7848], ["O", 0.0251, 0.4063, 0.6392], ["O", 0.1551, 0.9411, 0.8944], ["O", 0.066, 0.4345, 0.8161], ["N", 0.9388, 0.242, 0.9074], ["Ba", 0.7522, 0.0982, 0.7273], ["O", 0.3623, 0.5103, 0.6076], ["Ba", 0.1438, 0.1323, 0.7011], ["O", 0.4783, 0.0237, 0.5687], ["Si", 0.0973, 0.8693, 0.8228], ["Ba", 0.0083, 0.0724, 0.874], ["O", 0.4833, 0.9546, 0.7346], ["N", 0.5889, 0.6509, 0.8702], ["O", 0.8507, 0.2195, 0.9665], ["N", 0.3053, 0.5091, 0.6946], ["O", 0.8252, 0.3327, 0.7545], ["Ba", 0.0967, 0.5851, 0.6781], ["O", 0.9208, 0.3638, 0.7073], ["O", 0.6475, 0.9118, 0.7672], ["N", 0.531, 0.8302, 0.8379], ["O", 0.5718, 0.3264, 0.624], ["Ba", 0.8053, 0.9633, 0.8087], ["N", 0.8647, 0.1696, 0.8375], ["Ba", 0.2926, 0.7145, 0.8754], ["Si", 0.2469, 0.1802, 0.8278], ["Ba", 0.863, 0.7463, 0.7078], ["O", 0.0853, 0.042, 0.5675], ["O", 0.1905, 0.3687, 0.5683], ["O", 0.8662, 0.6838, 0.5647], ["Si", 0.6527, 0.6377, 0.9523], ["Ba", 0.8527, 0.4189, 0.9393], ["O", 0.9681, 0.659, 0.6072], ["O", 0.5051, 0.9577, 0.9633], ["Ba", 0.5232, 0.2773, 0.7416], ["Ba", 0.4008, 0.3995, 0.8873], ["Ba", 0.8342, 0.6274, 0.8638], ["Si", 0.5534, 0.6932, 0.8414], ["O", 0.655, 0.3642, 0.5683], ["Ba", 0.8726, 0.4778, 0.7951], ["Si", 0.555, 0.4412, 0.8135], ["O", 0.0896, 0.5047, 0.9666], ["N", 0.6567, 0.6576, 0.9206], ["N", 0.1758, 0.9342, 0.705], ["O", 0.6735, 0.803, 0.5702], ["O", 0.4303, 0.9447, 0.7836], ["O", 0.6289, 0.7654, 0.9664], ["O", 0.3487, 0.6476, 0.5682], ["O", 0.1486, 0.804, 0.569], ["Ba", 0.3032, 0.3697, 0.65], ["O", 0.3339, 0.2033, 0.9662], ["Ba", 0.7425, 0.0003, 0.9409], ["Si", 0.2606, 0.9922, 0.8695], ["O", 0.5781, 0.6248, 0.7108], ["Ba", 0.6687, 0.5873, 0.5964], ["Ba", 0.3553, 0.6811, 0.9473], ["O", 0.7483, 0.4616, 0.7213], ["Ba", 0.571, 0.6344, 0.7621], ["N", 0.2071, 0.8658, 0.8456], ["Ba", 0.8915, 0.1736, 0.6672], ["Ba", 0.0236, 0.1597, 0.5972], ["Ba", 0.4916, 0.7869, 0.696], ["Ba", 0.1976, 0.8424, 0.7482], ["O", 0.9943, 0.5299, 0.5683], ["O", 0.4127, 0.0122, 0.8793], ["O", 0.1848, 0.0352, 0.8101], ["Ba", 0.4174, 0.1996, 0.5864], ["O", 0.068, 0.7543, 0.8007], ["Si", 0.9962, 0.676, 0.5769], ["N", 0.7979, 0.637, 0.963], ["Si", 0.6311, 0.7497, 0.8979], ["Si", 0.0512, 0.3958, 0.893], ["Si", 0.4295, 0.4686, 0.7062], ["Ba", 0.5767, 0.916, 0.5929], ["Ba", 0.3992, 0.0424, 0.6719], ["O", 0.2691, 0.8024, 0.6496], ["O", 0.1042, 0.3725, 0.8636], ["Ba", 0.6837, 0.0657, 0.8749], ["O", 0.5127, 0.7962, 0.9062], ["N", 0.4963, 0.4896, 0.9636], ["Ba", 0.2846, 0.6847, 0.8069], ["O", 0.6628, 0.4293, 0.8335], ["O", 0.4685, 0.3022, 0.9243], ["O", 0.0008, 0.5135, 0.8909], ["O", 0.0144, 0.5875, 0.7376], ["O", 0.6087, 0.3081, 0.9652], ["Ba", 0.6874, 0.4002, 0.6699], ["Si", 0.0295, 0.3044, 0.8347], ["Ba", 0.1953, 0.6272, 0.6129], ["O", 0.1808, 0.8374, 0.9619], ["O", 0.1334, 0.234, 0.8267], ["O", 0.0947, 0.1183, 0.6477], ["Ba", 0.8088, 0.3473, 0.6014]]}, "structure_after_r2scan": {"lattice_angstrom": [[9.567, 5.524, 0.0], [-9.567, 5.524, 0.0], [0.0, 0.0, 52.642]], "sites_fractional": [["Ga", 0.0012, 0.5025, 0.5331], ["Ga", 0.1663, 0.8333, 0.5341], ["Ga", 0.0114, 0.0034, 0.5349], ["Ga", 0.1698, 0.3392, 0.5326], ["Ga", 0.3388, 0.6705, 0.533], ["Ga", 0.327, 0.1649, 0.5253], ["Ga", 0.5009, 0.4991, 0.5314], ["Ga", 0.6742, 0.8319, 0.5362], ["Ga", 0.5014, 0.0065, 0.5346], ["Ga", 0.6713, 0.3381, 0.5345], ["Ga", 0.8364, 0.6688, 0.5312], ["Ga", 0.8301, 0.1632, 0.537], ["N", 0.1712, 0.6686, 0.5211], ["N", 0.3307, 0.9983, 0.5207], ["N", 0.1666, 0.1748, 0.519], ["N", 0.3359, 0.5035, 0.5199], ["N", 0.5066, 0.839, 0.5225], ["N", 0.4997, 0.3313, 0.5203], ["N", 0.6676, 0.6654, 0.5208], ["N", 0.8396, 0.0012, 0.5229], ["N", 0.6695, 0.1698, 0.5218], ["N", 0.8356, 0.5012, 0.5201], ["N", 0.0043, 0.8364, 0.5203], ["N", 0.9984, 0.3327, 0.5226], ["Ga", 0.1672, 0.6667, 0.4841], ["Ga", 0.3331, 0.997, 0.4832], ["Ga", 0.1641, 0.1675, 0.4825], ["Ga", 0.3331, 0.5005, 0.4834], ["Ga", 0.5018, 0.8343, 0.4849], ["Ga", 0.5024, 0.3349, 0.483], ["Ga", 0.6673, 0.6679, 0.4838], ["Ga", 0.834, 0.0004, 0.4854], ["Ga", 0.6679, 0.1673, 0.4848], ["Ga", 0.8336, 0.4999, 0.4836], ["Ga", 0.001, 0.8345, 0.4838], ["Ga", 0.9984, 0.3324, 0.4847], ["N", 0.0, 0.5, 0.4715], ["N", 0.1667, 0.8333, 0.4715], ["N", 0.0, 0.0, 0.4715], ["N", 0.1667, 0.3333, 0.4715], ["N", 0.3333, 0.6667, 0.4715], ["N", 0.3333, 0.1667, 0.4715], ["N", 0.5, 0.5, 0.4715], ["N", 0.6667, 0.8333, 0.4715], ["N", 0.5, 0.0, 0.4715], ["N", 0.6667, 0.3333, 0.4715], ["N", 0.8333, 0.6667, 0.4715], ["N", 0.8333, 0.1667, 0.4715], ["Ga", 0.0, 0.5, 0.4343], ["Ga", 0.1667, 0.8333, 0.4343], ["Ga", 0.0, 0.0, 0.4343], ["Ga", 0.1667, 0.3333, 0.4343], ["Ga", 0.3333, 0.6667, 0.4343], ["Ga", 0.3333, 0.1667, 0.4343], ["Ga", 0.5, 0.5, 0.4343], ["Ga", 0.6667, 0.8333, 0.4343], ["Ga", 0.5, 0.0, 0.4343], ["Ga", 0.6667, 0.3333, 0.4343], ["Ga", 0.8333, 0.6667, 0.4343], ["Ga", 0.8333, 0.1667, 0.4343], ["N", 0.1667, 0.6667, 0.4222], ["N", 0.3333, 1.0, 0.4222], ["N", 0.1667, 0.1667, 0.4222], ["N", 0.3333, 0.5, 0.4222], ["N", 0.5, 0.8333, 0.4222], ["N", 0.5, 0.3333, 0.4222], ["N", 0.6667, 0.6667, 0.4222], ["N", 0.8333, 1.0, 0.4222], ["N", 0.6667, 0.1667, 0.4222], ["N", 0.8333, 0.5, 0.4222], ["N", 0.0, 0.8333, 0.4222], ["N", 1.0, 0.3333, 0.4222], ["Ga", 0.1667, 0.6667, 0.385], ["Ga", 0.3333, 1.0, 0.385], ["Ga", 0.1667, 0.1667, 0.385], ["Ga", 0.3333, 0.5, 0.385], ["Ga", 0.5, 0.8333, 0.385], ["Ga", 0.5, 0.3333, 0.385], ["Ga", 0.6667, 0.6667, 0.385], ["Ga", 0.8333, 1.0, 0.385], ["Ga", 0.6667, 0.1667, 0.385], ["Ga", 0.8333, 0.5, 0.385], ["Ga", 0.0, 0.8333, 0.385], ["Ga", 1.0, 0.3333, 0.385], ["N", 0.0, 0.5, 0.3728], ["N", 0.1667, 0.8333, 0.3728], ["N", 0.0, 0.0, 0.3728], ["N", 0.1667, 0.3333, 0.3728], ["N", 0.3333, 0.6667, 0.3728], ["N", 0.3333, 0.1667, 0.3728], ["N", 0.5, 0.5, 0.3728], ["N", 0.6667, 0.8333, 0.3728], ["N", 0.5, 0.0, 0.3728], ["N", 0.6667, 0.3333, 0.3728], ["N", 0.8333, 0.6667, 0.3728], ["N", 0.8333, 0.1667, 0.3728], ["Ga", 0.0, 0.5, 0.3356], ["Ga", 0.1667, 0.8333, 0.3356], ["Ga", 0.0, 0.0, 0.3356], ["Ga", 0.1667, 0.3333, 0.3356], ["Ga", 0.3333, 0.6667, 0.3356], ["Ga", 0.3333, 0.1667, 0.3356], ["Ga", 0.5, 0.5, 0.3356], ["Ga", 0.6667, 0.8333, 0.3356], ["Ga", 0.5, 0.0, 0.3356], ["Ga", 0.6667, 0.3333, 0.3356], ["Ga", 0.8333, 0.6667, 0.3356], ["Ga", 0.8333, 0.1667, 0.3356], ["N", 0.1667, 0.6667, 0.3235], ["N", 0.3333, 1.0, 0.3235], ["N", 0.1667, 0.1667, 0.3235], ["N", 0.3333, 0.5, 0.3235], ["N", 0.5, 0.8333, 0.3235], ["N", 0.5, 0.3333, 0.3235], ["N", 0.6667, 0.6667, 0.3235], ["N", 0.8333, 1.0, 0.3235], ["N", 0.6667, 0.1667, 0.3235], ["N", 0.8333, 0.5, 0.3235], ["N", 0.0, 0.8333, 0.3235], ["N", 1.0, 0.3333, 0.3235], ["H", 0.3333, 1.0, 0.3041], ["H", 0.1667, 0.1667, 0.3041], ["H", 0.3333, 0.5, 0.3041], ["H", 0.5, 0.8333, 0.3041], ["H", 0.6667, 0.6667, 0.3041], ["H", 0.6667, 0.1667, 0.3041], ["H", 0.8333, 0.5, 0.3041], ["H", 0.0, 0.8333, 0.3041], ["H", 1.0, 0.3333, 0.3041], ["Ga", 0.0142, 0.4995, 0.9979], ["Ga", 0.1656, 0.8362, 0.9958], ["Ga", 0.991, 0.9972, 0.9968], ["Ga", 0.1648, 0.3309, 0.0084], ["Ga", 0.3284, 0.6672, 0.0085], ["Ga", 0.3329, 0.1668, 0.0003], ["Ga", 0.502, 0.498, 0.9997], ["Ga", 0.6614, 0.8216, 0.0004], ["Ga", 0.4992, 0.9959, 0.9966], ["Ga", 0.6616, 0.3291, 0.9995], ["Ga", 0.8289, 0.6606, 0.996], ["Ga", 0.8305, 0.1713, 0.9994], ["N", 0.1645, 0.6724, 0.0129], ["N", 0.3334, 0.9992, 0.0106], ["N", 0.1624, 0.1614, 0.0121], ["N", 0.3343, 0.5001, 0.0128], ["N", 0.4996, 0.8315, 0.0126], ["N", 0.4978, 0.3326, 0.0132], ["N", 0.6661, 0.6605, 0.0131], ["N", 0.8255, 0.9976, 0.0109], ["N", 0.6605, 0.1628, 0.0117], ["N", 0.8386, 0.4957, 0.0095], ["N", 0.9967, 0.8324, 0.0098], ["N", 0.9994, 0.3318, 0.014], ["Ga", 0.1628, 0.668, 0.0499], ["Ga", 0.3335, 0.9987, 0.048], ["Ga", 0.1657, 0.1622, 0.0498], ["Ga", 0.3361, 0.5002, 0.051], ["Ga", 0.5033, 0.8369, 0.0499], ["Ga", 0.5004, 0.3331, 0.0495], ["Ga", 0.668, 0.6661, 0.0492], ["Ga", 0.8329, 0.0, 0.0483], ["Ga", 0.6651, 0.1661, 0.0486], ["Ga", 0.8337, 0.5, 0.0476], ["Ga", 0.9989, 0.8325, 0.0474], ["Ga", 0.9969, 0.3332, 0.0505], ["N", 0.0, 0.5, 0.0615], ["N", 0.1667, 0.8333, 0.0615], ["N", 0.0, 0.0, 0.0615], ["N", 0.1667, 0.3333, 0.0615], ["N", 0.3333, 0.6667, 0.0615], ["N", 0.3333, 0.1667, 0.0615], ["N", 0.5, 0.5, 0.0615], ["N", 0.6667, 0.8333, 0.0615], ["N", 0.5, 0.0, 0.0615], ["N", 0.6667, 0.3333, 0.0615], ["N", 0.8333, 0.6667, 0.0615], ["N", 0.8333, 0.1667, 0.0615], ["Ga", 0.0, 0.5, 0.0987], ["Ga", 0.1667, 0.8333, 0.0987], ["Ga", 0.0, 0.0, 0.0987], ["Ga", 0.1667, 0.3333, 0.0987], ["Ga", 0.3333, 0.6667, 0.0987], ["Ga", 0.3333, 0.1667, 0.0987], ["Ga", 0.5, 0.5, 0.0987], ["Ga", 0.6667, 0.8333, 0.0987], ["Ga", 0.5, 0.0, 0.0987], ["Ga", 0.6667, 0.3333, 0.0987], ["Ga", 0.8333, 0.6667, 0.0987], ["Ga", 0.8333, 0.1667, 0.0987], ["N", 0.1667, 0.6667, 0.1108], ["N", 0.3333, 1.0, 0.1108], ["N", 0.1667, 0.1667, 0.1108], ["N", 0.3333, 0.5, 0.1108], ["N", 0.5, 0.8333, 0.1108], ["N", 0.5, 0.3333, 0.1108], ["N", 0.6667, 0.6667, 0.1108], ["N", 0.8333, 1.0, 0.1108], ["N", 0.6667, 0.1667, 0.1108], ["N", 0.8333, 0.5, 0.1108], ["N", 0.0, 0.8333, 0.1108], ["N", 1.0, 0.3333, 0.1108], ["Ga", 0.1667, 0.6667, 0.148], ["Ga", 0.3333, 1.0, 0.148], ["Ga", 0.1667, 0.1667, 0.148], ["Ga", 0.3333, 0.5, 0.148], ["Ga", 0.5, 0.8333, 0.148], ["Ga", 0.5, 0.3333, 0.148], ["Ga", 0.6667, 0.6667, 0.148], ["Ga", 0.8333, 1.0, 0.148], ["Ga", 0.6667, 0.1667, 0.148], ["Ga", 0.8333, 0.5, 0.148], ["Ga", 0.0, 0.8333, 0.148], ["Ga", 1.0, 0.3333, 0.148], ["N", 0.0, 0.5, 0.1602], ["N", 0.1667, 0.8333, 0.1602], ["N", 0.0, 0.0, 0.1602], ["N", 0.1667, 0.3333, 0.1602], ["N", 0.3333, 0.6667, 0.1602], ["N", 0.3333, 0.1667, 0.1602], ["N", 0.5, 0.5, 0.1602], ["N", 0.6667, 0.8333, 0.1602], ["N", 0.5, 0.0, 0.1602], ["N", 0.6667, 0.3333, 0.1602], ["N", 0.8333, 0.6667, 0.1602], ["N", 0.8333, 0.1667, 0.1602], ["Ga", 0.0, 0.5, 0.1973], ["Ga", 0.1667, 0.8333, 0.1973], ["Ga", 0.0, 0.0, 0.1973], ["Ga", 0.1667, 0.3333, 0.1973], ["Ga", 0.3333, 0.6667, 0.1973], ["Ga", 0.3333, 0.1667, 0.1973], ["Ga", 0.5, 0.5, 0.1973], ["Ga", 0.6667, 0.8333, 0.1973], ["Ga", 0.5, 0.0, 0.1973], ["Ga", 0.6667, 0.3333, 0.1973], ["Ga", 0.8333, 0.6667, 0.1973], ["Ga", 0.8333, 0.1667, 0.1973], ["N", 0.1667, 0.6667, 0.2095], ["N", 0.3333, 1.0, 0.2095], ["N", 0.1667, 0.1667, 0.2095], ["N", 0.3333, 0.5, 0.2095], ["N", 0.5, 0.8333, 0.2095], ["N", 0.5, 0.3333, 0.2095], ["N", 0.6667, 0.6667, 0.2095], ["N", 0.8333, 1.0, 0.2095], ["N", 0.6667, 0.1667, 0.2095], ["N", 0.8333, 0.5, 0.2095], ["N", 0.0, 0.8333, 0.2095], ["N", 1.0, 0.3333, 0.2095], ["H", 0.3333, 1.0, 0.2289], ["H", 0.1667, 0.1667, 0.2289], ["H", 0.3333, 0.5, 0.2289], ["H", 0.5, 0.8333, 0.2289], ["H", 0.6667, 0.6667, 0.2289], ["H", 0.6667, 0.1667, 0.2289], ["H", 0.8333, 0.5, 0.2289], ["H", 0.0, 0.8333, 0.2289], ["H", 1.0, 0.3333, 0.2289], ["Ba", 0.3691, 0.0294, 0.9311], ["Ba", 0.1488, 0.4475, 0.742], ["O", 0.981, 0.0237, 0.9628], ["Ba", 0.0179, 0.8492, 0.6451], ["N", 0.3982, 0.3209, 0.6892], ["N", 0.5258, 0.6069, 0.816], ["O", 0.3503, 0.394, 0.7368], ["N", 0.2672, 0.1597, 0.8569], ["Si", 0.8447, 0.4289, 0.7311], ["Si", 0.4528, 0.8773, 0.7582], ["O", 0.8694, 0.0023, 0.7046], ["O", 0.6189, 0.0475, 0.6774], ["O", 0.7849, 0.6631, 0.6568], ["O", 0.4703, 0.4784, 0.5663], ["O", 0.7719, 0.902, 0.8932], ["Si", 0.3453, 0.5011, 0.5779], ["Ba", 0.9833, 0.8436, 0.9339], ["O", 0.8184, 0.154, 0.572], ["O", 0.9393, 0.8756, 0.8322], ["N", 0.333, 0.7014, 0.7577], ["Ba", 0.4568, 0.081, 0.8203], ["O", 0.3892, 0.3129, 0.8146], ["O", 0.217, 0.4778, 0.9065], ["Si", 0.4848, 0.3342, 0.9539], ["Ba", 0.1008, 0.2854, 0.9471], ["O", 0.5974, 0.4559, 0.784], ["O", 0.0285, 0.4104, 0.6393], ["O", 0.1467, 0.9555, 0.8937], ["O", 0.0463, 0.4422, 0.8147], ["N", 0.9417, 0.2529, 0.9077], ["Ba", 0.725, 0.0892, 0.7261], ["O", 0.3635, 0.5091, 0.6082], ["Ba", 0.1289, 0.106, 0.7018], ["O", 0.4783, 0.0185, 0.5685], ["Si", 0.0857, 0.8888, 0.8211], ["Ba", 0.0003, 0.0896, 0.8731], ["O", 0.4511, 0.9497, 0.7305], ["N", 0.5705, 0.6655, 0.8692], ["O", 0.8515, 0.2235, 0.9664], ["N", 0.2597, 0.4875, 0.6952], ["O", 0.7627, 0.3143, 0.7539], ["Ba", 0.0865, 0.5765, 0.6792], ["O", 0.9042, 0.3606, 0.7101], ["O", 0.6143, 0.9084, 0.7642], ["N", 0.5134, 0.8457, 0.8367], ["O", 0.5802, 0.3238, 0.6223], ["Ba", 0.7774, 0.9692, 0.8067], ["N", 0.8526, 0.1761, 0.837], ["Ba", 0.2802, 0.7292, 0.8746], ["Si", 0.2388, 0.1984, 0.8273], ["Ba", 0.8164, 0.7393, 0.7026], ["O", 0.0971, 0.044, 0.5655], ["O", 0.1968, 0.3664, 0.5683], ["O", 0.863, 0.6795, 0.5658], ["Si", 0.6447, 0.64, 0.9515], ["Ba", 0.8621, 0.4315, 0.9392], ["O", 0.9712, 0.655, 0.6079], ["O", 0.5024, 0.9607, 0.963], ["Ba", 0.5075, 0.282, 0.7431], ["Ba", 0.407, 0.4078, 0.8872], ["Ba", 0.8216, 0.6598, 0.8612], ["Si", 0.5349, 0.708, 0.8405], ["O", 0.659, 0.3608, 0.5681], ["Ba", 0.8555, 0.4892, 0.7931], ["Si", 0.5447, 0.4625, 0.8128], ["O", 0.097, 0.5076, 0.9671], ["N", 0.6257, 0.6562, 0.9201], ["N", 0.1161, 0.8721, 0.6961], ["O", 0.68, 0.8127, 0.5704], ["O", 0.4068, 0.9568, 0.7798], ["O", 0.6246, 0.7679, 0.9662], ["O", 0.3508, 0.6458, 0.5683], ["O", 0.1461, 0.8, 0.5689], ["Ba", 0.2553, 0.3625, 0.6502], ["O", 0.3382, 0.2015, 0.9657], ["Ba", 0.7397, 0.0077, 0.9402], ["Si", 0.2492, 0.0052, 0.8684], ["O", 0.5384, 0.6023, 0.7091], ["Ba", 0.6759, 0.5897, 0.6018], ["Ba", 0.3598, 0.6763, 0.9444], ["O", 0.7332, 0.4659, 0.7182], ["Ba", 0.5375, 0.6348, 0.7601], ["N", 0.1898, 0.8785, 0.8444], ["Ba", 0.8752, 0.166, 0.6678], ["Ba", 0.0157, 0.1448, 0.5956], ["Ba", 0.4639, 0.7728, 0.6917], ["Ba", 0.1611, 0.8251, 0.7443], ["O", 0.9933, 0.5273, 0.568], ["O", 0.4002, 0.0207, 0.8778], ["O", 0.1812, 0.0556, 0.8091], ["Ba", 0.4246, 0.2044, 0.5864], ["O", 0.0545, 0.774, 0.7989], ["Si", 0.9947, 0.6719, 0.5776], ["N", 0.7938, 0.6438, 0.9611], ["Si", 0.6183, 0.7599, 0.8973], ["Si", 0.055, 0.4071, 0.8934], ["Si", 0.3867, 0.4482, 0.7059], ["Ba", 0.5788, 0.9172, 0.594], ["Ba", 0.3816, 0.0178, 0.6727], ["O", 0.3025, 0.7754, 0.6531], ["O", 0.0909, 0.3883, 0.8625], ["Ba", 0.6675, 0.0698, 0.8733], ["O", 0.5102, 0.8205, 0.9051], ["N", 0.4936, 0.4881, 0.9633], ["Ba", 0.2609, 0.6966, 0.8055], ["O", 0.6546, 0.4554, 0.8328], ["O", 0.4767, 0.3042, 0.9239], ["O", 0.0134, 0.5314, 0.8944], ["O", 0.9773, 0.5651, 0.7442], ["O", 0.6141, 0.3139, 0.9651], ["Ba", 0.6422, 0.4065, 0.6688], ["Si", 0.0152, 0.3154, 0.834], ["Ba", 0.2029, 0.6347, 0.6136], ["O", 0.1726, 0.8398, 0.9613], ["O", 0.124, 0.2503, 0.826], ["O", 0.0562, 0.103, 0.6453], ["Ba", 0.8144, 0.3472, 0.6023]]}, "definitions": "The barrier for holes is the channel's valence edge less the insulator's, and that for electrons is the insulator's conduction edge less the channel's. By our own rule, the glass's valence edge passes over one filled level for every 20 anions, which in oxides usually puts it 0.2 to 0.7 eV under the highest, and with nitrogen can put it further. Its conduction edge passes over up to as many empty levels that are spread over fewer than ten atoms.", "run_times": ["r²SCAN and HSE06 on the channel's crystal (4 atoms): 11 s on 16 vCPUs (Intel Xeon).", "melt, quench and vibrations of the glass with PET-MAD, 6 runs (94 atoms): 1,918 to 2,191 s each on 4 vCPUs (AMD EPYC).", "r²SCAN relaxation of the glass in the DFT code, 6 runs (94 atoms): 501 to 1,686 s each on 16 vCPUs (AMD EPYC, Intel Xeon).", "levels of the glass in the DFT code, once with HSE06 and twice with dielectric-dependent PBE0, 6 runs (94 atoms): 224 to 385 s each on 16 vCPUs (AMD EPYC, Intel Xeon).", "melt and quench of the insulator on the channel with PET-MAD, 10 runs (285 atoms): 849 to 1,461 s each on 16 vCPUs (AMD EPYC, Intel Xeon).", "r²SCAN relaxation of the stack in the DFT code, 10 runs (375 atoms): 665 to 3,105 s each on 16 vCPUs (AMD EPYC, Intel Xeon)."]}